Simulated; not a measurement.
{"formula": "Y6Pt2Al", "space_group": "Immm", "property": "relaxed structure and formation energy", "method": {"name": "r²SCAN", "program": "dft", "known_error": "On alloys and other crystals with few anions or none in our tests, it missed measured formation enthalpies by 0.05 eV per atom and volumes by 1.5% on average. Its competing phases and elements may have used any of our builds. Put on one zero, their energies agreed within 0.13 meV per atom in nine of ten, but about one magnetic run in fifty ended in another state."}, "notes": ["A learned potential took the relaxation's first steps, and DFT finished it. No distortion of lower symmetry was looked for, except any that an order of spins or orbitals brings, so the crystal may be unstable against one.", "The values with spin–orbit coupling rest on a further run, with no atom moved. All the others leave it out.", "The hull is built from a list of measured and predicted phases of these elements, in the same method. Most of those were relaxed by a learned potential and then loosely by DFT, which in a few left the potential's cell as it was.", "In our tests the cohesive energies of 22 transition metals missed by 0.4 eV per atom on average, and a compound carries its elements' errors in proportion.", "The states at the Fermi level are averaged over about 0.1 eV.", "A label such as Y1 counts that element's sites, in the structure's order.", "The formation energy is relative to hcp Y (ferromagnetic in r²SCAN, unlike the real metal; the moments lower that metal by about 40 meV per Y atom), fcc Pt and fcc Al.", "Our list of phases has no other structure of this formula, so none was compared."], "values": {"formation_energy_eV_per_atom": -0.761, "energy_above_hull_meV_per_atom": 23, "cohesive_energy_eV_per_atom": 5.17, "band_gap_eV": 0.0, "states_at_fermi_level_per_eV_per_atom": 0.74, "unenhanced_sommerfeld_coefficient_mJ_per_K2_per_mol_of_atoms": 1.74, "density_g_per_cm3": 6.65, "volume_Å3_per_atom": 26.37, "magnetic_order": "none", "formation_energy_with_spin_orbit_eV_per_atom": -0.758, "band_gap_with_spin_orbit_eV": 0.0, "states_at_fermi_level_with_spin_orbit_per_eV_per_atom": 0.7, "dimensions_of_bonding": 3, "is_polar": false, "nearest_neighbours_Å": {"Y–Pt": 2.76, "Y–Al": 3.1}, "neighbours": {"Y1": "2 Pt at 2.80 and 3.24 Å, 2 Al at 3.10 and 3.34 Å and 8 Y at 3.55 to 3.67 Å", "Y2": "3 Pt (1 at 2.76 and 2 at 3.01 Å), 1 Al at 3.35 Å and 10 Y at 3.50 to 3.87 Å", "Y3": "3 Pt (2 at 3.00 and 1 at 3.10 Å), 2 Al at 3.23 and 3.68 Å and 10 Y at 3.48 to 3.98 Å", "Pt1": "8 Y (2 at 2.80, 4 at 3.01 and 2 at 3.10 Å), 1 Pt at 3.21 Å and 1 Al at 3.24 Å", "Pt2": "8 Y (2 at 2.76, 4 at 3.00 and 2 at 3.24 Å) and 1 Pt at 2.82 Å", "Al1": "12 Y (4 at 3.34, 4 at 3.35 and 4 at 3.68 Å) [icosahedron]", "Al2": "8 Y (4 at 3.10 and 4 at 3.23 Å) and 2 Pt at 3.24 Å"}, "lowest_mixture_of_other_formulas": [{"formula": "Y4PtAl", "space_group": "F-43m", "share_of_atoms": 0.667, "formation_energy_eV_per_atom": -0.677, "structure_is_from": "Alexandria"}, {"formula": "Y2Pt", "space_group": "Pnma", "share_of_atoms": 0.333, "formation_energy_eV_per_atom": -0.998, "structure_is_from": "the Materials Project"}], "energy_above_that_mixture_meV_per_atom": 23}, "structure": {"cell": {"a": 9.419, "b": 9.682, "c": 10.41}, "sites": [["Y", "8l", 0, 0.3045, 0.2356], ["Y", "8m", 0.1967, 0, 0.1683], ["Y", "8n", 0.2887, 0.3203, 0], ["Pt", "4g", 0, 0.1656, 0], ["Pt", "4i", 0, 0, 0.3647], ["Al", "2b", 0, 0.5, 0.5], ["Al", "2d", 0.5, 0, 0.5]], "relaxed_in": "r²SCAN", "before_relaxation": {"source": "a calculated one from the Alexandria database", "space_group": "Immm", "cell": {"a": 9.44, "b": 9.634, "c": 10.447}, "sites": [["Y", "8l", 0, 0.3048, 0.2377], ["Y", "8m", 0.1988, 0, 0.169], ["Y", "8n", 0.286, 0.3194, 0], ["Pt", "4g", 0, 0.1651, 0], ["Pt", "4i", 0, 0, 0.3657], ["Al", "2b", 0, 0.5, 0.5], ["Al", "2d", 0.5, 0, 0.5]]}}, "notes_on_the_results": {"notes": ["The relaxed crystal is itself among the listed phases, one from Alexandria.", "No lower state came from starting with parallel or opposed spins. The first, coarse run had moments, which died in the relaxation."]}, "run_times": {"relaxation_and_ground_state": ["The learned potential PET-MAD, first guess at the structure, which DFT may not use (18 atoms): 21 s on 4 vCPUs (AMD EPYC).", "r²SCAN single point, 2 runs (18 atoms, spin-polarised): 7 s (4×4×4 k-mesh, light settings) and 18 s (3×3×3 k-mesh) on 16 vCPUs.", "r²SCAN single point, 10 runs: from 10 s (18 atoms, 72 k-points, light settings) to 2.2 min (18 atoms, 4×4×4 k-mesh, spin-polarised, light settings) on 4 vCPUs, summing to 9.6 min.", "r²SCAN relaxation (18 atoms, 96 k-points, spin-polarised, 6 steps): 5 s on one H100 GPU.", "r²SCAN relaxation (18 atoms, 96 k-points, spin-polarised, 6 steps): 31 s on 16 vCPUs (AMD EPYC).", "r²SCAN single point with band energies (18 atoms, 96 k-points, bands at 107 k-points): 90 s on 4 vCPUs (Intel Xeon 6975P-C).", "r²SCAN single point with density of states (18 atoms, 45 k-points, 360-point k-mesh for the density of states): 55 s on 4 vCPUs (Intel Xeon 6975P-C).", "r²SCAN+SOC single point with density of states (18 atoms, 45 k-points, 360-point k-mesh for the density of states): 5 s on one H100 GPU.", "Together these used 65 vCPU-minutes and 10 s of an H100."]}}